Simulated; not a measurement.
{"formula": "SrRu2As2", "space_group": "I4/mmm", "property": "orbital make-up of the electronic states", "method": {"name": "r²SCAN, with Löwdin's projections of the states", "program": "our DFT code", "known_error": "In our tests on 61 crystals, our DFT code and VASP agreed within 0.05 eV on a centre and 1 point on a share nine times in ten, but another choice of orbitals often changes a share by 10 to 60% of itself, and typically moves a centre by 0.1 eV, or by 0.3 for an early metal's d and 0.7 for a metal's p."}, "notes": ["Our DFT code projects the states on free atoms' orbitals, made orthogonal by Löwdin's method, and our own script averages over energy, so counts and shares are approximate.", "A shell's centre is the mean energy of the middle 80% of its filled states, over all its element's atoms, and its marks are the means around their 10% and 90% points. Its count includes its share of the bonds, so a formally empty shell has one too.", "Energies are from the Fermi level, and states are counted down to −12 eV, or −17 for As 4s and As 4p. A shell may have gaps between its marks, so its centre is a mean and needn't be a level. Weight in a distant band can pull a mark far out, and the centre too.", "Densities of states are of both spins, and are converged to about 5%, except beside narrow peaks and in dips. Those at the Fermi level are averaged over about 0.1 eV, so beside a steep edge they take in its tail.", "The rest of the states lies in shells that aren't named, such as most elements' outer s, or in no orbital, as between the atoms. Most metals' empty p shells aren't projected on, so their neighbours' counts and shares take in part of that weight.", "The empty d shell of Sr is projected on for the shares, and not for the counts.", "The d shell of Sr is wide enough to take in part of the neighbours' states, so its weight at the Fermi level can be too high."], "structure": {"cell": {"a": 4.165, "c": 11.466}, "sites": [["Sr", "2a", 0, 0, 0], ["Ru", "4d", 0, 0.5, 0.25], ["As", "4e", 0, 0, 0.3565]], "relaxed_in": "r²SCAN", "starting_structure": "a calculated one from the Materials Project"}, "values": {"filled_shells": {"Ru 4d": {"electrons_per_atom": 7.5, "centre_eV": -2.49, "lower_mark_eV": -5.1, "upper_mark_eV": -0.7}, "As 4s": {"electrons_per_atom": 1.6, "centre_eV": -11.91, "lower_mark_eV": -12.5, "upper_mark_eV": -7.2}, "As 4p": {"electrons_per_atom": 3.6, "centre_eV": -4.26, "lower_mark_eV": -5.7, "upper_mark_eV": -1.8}}, "states_at_the_fermi_level_per_eV_per_atom": 0.33, "mean_states_per_eV_per_atom_in_ranges_from_the_fermi_level": {"−1.5 to 0 eV": 0.85, "−0.3 to 0 eV": 0.38, "0 to 0.3 eV": 0.29, "0 to 1.5 eV": 0.49}, "shares_at_the_fermi_level_percent": {"Ru 4d": 56, "As 4p": 25, "Sr 4d": 8, "As 4s": 4, "the rest": 7}, "states_at_the_fermi_level_per_eV_per_atom_of_its_element": {"Sr 4d": 0.12, "Ru 4d": 0.46, "As 4s": 0.036, "As 4p": 0.2}}, "ground_state": {"method": "r²SCAN", "program": "our DFT code", "energy_above_hull_meV_per_atom": 0, "magnetic_order": "none"}, "notes_on_the_results": {"notes": ["Within 1.5 eV of the Fermi level the density of states, per eV and atom and averaged over about 0.1 eV, is highest (1.52) at the upper end of that range. Within 1.5 eV of the Fermi level it is lowest (0.29) at +0.20 eV."]}, "run_times": {"this_property": ["Our DFT code, r²SCAN single point with density of states, 2 runs (5 atoms, 9×9×9 k-mesh, 17×17×17 k-mesh for the density of states): 30 to 31 s each on 4 vCPUs (AMD EPYC).", "Of these, the runs added for the analysis of the shells used 2.0 vCPU-minutes.", "Of these, the runs added for the analysis of the Fermi level used 2.1 vCPU-minutes."]}}